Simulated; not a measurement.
{"formula": "CsCuGaF6", "space_group": "Imma", "property": "effective masses", "method": {"name": "r²SCAN without spin–orbit coupling or phonons, as the bare bands' conductivity masses, averaged over each edge's carriers at 300 K", "program": "The DFT code and BoltzTraP2 26.3.1"}, "notes": ["A carrier's mass is the harmonic mean over directions.", "The distance to the next band is the least at one k-point, among the states within 0.1 eV of the edge.", "The moments are held in their order, which a real crystal may have lost at 300 K. Another order, even of nearly the same energy, can halve or double a heavy mass.", "Values are capped at 50 mₑ. A heavier mass is only rough, and the interpolation's noise can make it far too light.", "Coordinates of k are in the reciprocal axes of the conventional cell.", "The remaining notes are on the crystal's structure and ground state.", "r²SCAN can choose the wrong magnetic order, or give one to a crystal that really has none."], "caution": "Some of these results are doubtful; see the notes after them.", "values": {"electron_mass_mₑ": 12, "electron_masses_by_direction_mₑ": {"along a": 4.8, "along b": 38, "along c": 45}, "electron_density_of_states_mass_mₑ": 10, "effective_density_of_conduction_states_at_300_K_per_cm3": 8.4e+20, "conduction_bottom_at": "zone-boundary point k = (0.5, 0, 0.5)", "distance_to_the_next_conduction_band_of_its_spin_eV": 2.98, "hole_mass_mₑ": 24, "hole_masses_by_direction_mₑ": {"along c": 18, "along b": 19, "along a": "over 50"}, "hole_density_of_states_mass_mₑ": 13, "effective_density_of_valence_states_at_300_K_per_cm3": 1.1e+21, "valence_top_at": "Γ", "distance_to_the_next_valence_band_of_its_spin_eV": 0.66}, "structure": {"cell": {"a": 7.044, "b": 7.396, "c": 10.459}, "sites": [["Cs", "4e", 0, 0.25, 0.6224], ["Cu", "4c", 0.25, 0.25, 0.25], ["Ga", "4a", 0, 0, 0], ["F", "4e", 0, 0.25, 0.3145], ["F", "4e", 0, 0.25, 0.9444], ["F", "16j", 0.1902, 0.0448, 0.1207]], "relaxed_in": "r²SCAN", "starting_structure": "a calculated one from the Materials Project"}, "ground_state": {"method": "r²SCAN", "program": "dft", "energy_above_hull_meV_per_atom": 0, "magnetic_order": "antiferromagnetic"}, "notes_on_the_results": {"notes": ["Holes, whose edge lies at Γ: 17.6 mₑ along c, 18.9 along b and 60 along a, with a harmonic mean of 23.7. Their density-of-states mass, with all bands and valleys, is 12.5 mₑ. At the edge's own wavevector, the next band of its spin lies 0.75 eV lower. Among the states within 0.1 eV of the edge, that vertical distance falls to about 0.66 eV.", "The gap of these bands, 1.17 eV, is well under HSE06's, 4.54, but HSE06 can overstate the gaps of such compounds, so either may be the nearer.", "The remaining notes are on the crystal's structure and ground state.", "Without a U, the gap in r²SCAN of a compound with moments on an open d shell can be several times too narrow."], "on_the_method": {"known_error": "We have no test on magnets or on bands as narrow as its electrons' and holes', whose masses depend strongly on the functional, and whose real carriers often hop as small polarons."}}, "run_times": {"this_property": ["r²SCAN single point with band energies, 4 runs (18 atoms, 144 k-points, spin-polarised): from 23 s (bands at 57 k-points) to 58 s (bands at 284 k-points) on 16 vCPUs, summing to 2.8 min.", "BoltzTraP2, band interpolation and Boltzmann transport (18 atoms, 4 bands, 301 irreducible k-points): 3 s on 4 vCPUs (AMD EPYC).", "Together these used 44 vCPU-minutes."]}}